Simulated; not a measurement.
{"formula": "GeSe", "space_group": "Pnma", "property": "the electronic and static permittivities, Born charges and optical vibrations at Γ", "method": {"name": "the dielectric response, starting from the crystal as relaxed in r²SCAN", "program": "our DFT code", "run_in": "r²SCAN", "as_run": ["Our DFT code calculated the response to a field and the vibrations at Γ by perturbation theory in r²SCAN, for the relaxed crystal. The k-mesh may be coarse for the vibrations. It wasn't refined further, since a small error in their forces would change the static permittivity by under 4%."], "by_quantity": ["birefringence: r²SCAN, of the electrons alone, at long wavelengths; in size", "refractive index: r²SCAN, of the electrons alone, at long wavelengths"], "in_general": "Perturbation theory gives the electronic permittivity and, except in most magnets, the Born charges. Where it can't take the ground state's functional, another stands in. Harmonic vibrations give the ions' part. Against measurements, r²SCAN's electronic permittivity was typically 5% off (HSE06's 2%), at worst 31% high or 66% low, and the top frequency 3%. Across 120 crystals, r²SCAN's static permittivity was typically 4% off below 20, and 21% above. Our DFT code gives the electrons' response and force constants. A repeat uses VASP. Our own scripts take slopes where runs give only forces or Berry phases, impose symmetry and sum rules, find the modes, and apply Gonze and Lee's formulas.", "caveats": ["In our tests r²SCAN's ε∞ was 7% above measurement in GaAs, but 29% in Cu₂O, whose band edge has d states."]}, "notes": ["Our DFT code calculated the response to a field and the vibrations at Γ by perturbation theory in r²SCAN, for the relaxed crystal. The k-mesh may be coarse for the vibrations. It wasn't refined further, since a small error in their forces would change the static permittivity by under 4%."], "caution": "Some of these results are doubtful; see the notes after them.", "values": {"electronic_permittivity": 11.1, "static_permittivity": 16.1, "refractive_index": 3.332, "birefringence": 0.249, "lowest_optical_vibration_at_Γ_in_cm⁻¹": 28, "highest_vibration_at_Γ_without_the_longitudinal_shift_in_cm⁻¹": 239, "highest_vibration_at_Γ_with_the_longitudinal_shift_in_cm⁻¹": 239}, "structure": {"cell": {"a": 11.19, "b": 3.787, "c": 4.677}, "sites": [["Ge", "4c", 0.128, 0.25, 0.1215], ["Se", "4c", 0.3496, 0.25, 0.9856]], "relaxed_in": "r²SCAN", "starting_structure": "a measured one from the Crystallography Open Database"}, "notes_on_the_results": {"notes": ["Electronic permittivity ε∞, with the ions held: 10.25 along a, 11.90 along b and 11.15 along c, with a mean of 11.10. Well below the gap and above the vibrations, the mean gives a refractive index of 3.332, and the birefringence is 0.249. Light that passes straight through the layers has indices of 3.339 and 3.450, which differ by 0.111. In r²SCAN, whose gaps are usually too narrow, the least direct gap is only 1.12 eV, so the index and the figures that follow from it may be too large. In our tests r²SCAN's ε∞ was 7% above measurement in GaAs, but 29% in Cu₂O, whose band edge has d states.", "Born charges in e, as means over directions: Ge +2.35 (principal values +1.75, +2.57 and +2.73), Se −2.35 (principal values −3.00, −2.73 and −1.32).", "Static permittivity, with the ions free and the cell held: 13.6 along a, 18.9 along b and 15.7 along c, with a mean of 16.1. For a field straight across the layers it is 13.6. Of the 4.96 that the ions add to the mean, 2.34 comes from the vibration at 167 cm⁻¹ (kinetic energy 52% Ge and 48% Se), 0.95 from that at 205 cm⁻¹ (53% Ge and 47% Se) and 0.66 from that at 196 cm⁻¹ (51% Se and 49% Ge). The lowest vibration that adds 0.1 or more is at 79 cm⁻¹ (55% Se and 45% Ge), and adds 0.25. The polar vibrations' mean frequency, weighted by what each adds and taken over inverse squares, is 157 cm⁻¹.", "Optical vibrations at Γ, without the longitudinal shift, run from 28 to 239 cm⁻¹, and number 21. The lowest one's kinetic energy is 52% Se and 48% Ge, and the highest one's 52% Ge and 48% Se. With the field that a long polar wave brings, the polar vibrations reach 234 cm⁻¹ at most, so the highest frequency is still the 239 of one that isn't polar."], "on_the_method": {"caveats": ["In r²SCAN, whose gaps are usually too narrow, the least direct gap is only 1.12 eV, so the index and the figures that follow from it may be too large."]}}, "run_times": {"this_calculation": ["Our DFT code, r²SCAN DFPT Γ-point phonons, permittivity and Born charges with their ground state (8 atoms, 120 k-points, 288-point k-mesh for the field's response in a reduced basis): 7.3 min on 16 vCPUs (AMD EPYC)."]}}